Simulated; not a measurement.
{"formula": "Mg5In2", "space_group": "Ibam", "property": "surface energy and work function", "of": {"face": "(0 1 0)", "terminations": ["Mg, with Mg at 1.25 Å and In at 1.72 Å beneath it as cut", "Mg, with In at 0.47 Å beneath it as cut"]}, "method": {"name": "r²SCAN on a slab", "program": "dft", "known_error": "In our r²SCAN tests, work functions were 0.2 eV too low on average and up to 0.7 (37 faces of 16 crystals), and five elements' mean surface energies within 21% of measurement; compounds' are untested."}, "notes": ["The surface stress is rough: in our test on one face of a metal, it went from 0.8 to 1.9 N/m with the mesh and the thickness.", "The cut breaks 17.6 Mg–In (3.01 to 3.03 Å) and 17.6 Mg–Mg (3.16 to 3.46 Å) bonds per nm², for the two new faces together.", "The slab's two sides differ, so its energy and stress are their means, and any pair of numbers is in the order of the terminations.", "The slab is bare and stoichiometric. A learned potential (PET-OMat) chose its cut and starting positions, from which r²SCAN relaxed it, with its middle held. A reconstruction may have been missed, and no other thickness was tried."], "values": {"mean_surface_energy_J_per_m2": 0.72, "work_function_eV": [3.61, 3.87], "mean_tensile_surface_stress_averaged_over_directions_N_per_m": 0.6, "outer_atoms_move_out_from_slab_middle_A": [{"Mg": -0.13}, {"Mg": -0.2}]}, "structure": {"cell": {"a": 7.311, "b": 14.091, "c": 6.216}, "sites": [["Mg", "4a", 0, 0, 0.25], ["Mg", "8g", 0, 0.2327, 0.25], ["Mg", "8j", 0.1642, 0.4115, 0], ["In", "8j", 0.2326, 0.622, 0]], "relaxed_in": "r²SCAN", "starting_structure": "a calculated one from the Materials Project", "slab": {"atoms": 28, "thickness_A": 14.1, "surface_cell": {"a": 6.22, "b": 7.31, "gamma": 90.0}}}, "ground_state": {"method": "r²SCAN", "program": "dft", "energy_above_hull_meV_per_atom": 0, "magnetic_order": "none"}, "notes_on_the_results": {"notes": ["Another cut of this face gives 0.71 J/m²."]}, "run_times": {"this_property": ["The learned potential PET-OMat, first guess at the structure, which DFT may not use (14 atoms): 8 s on 4 vCPUs (Intel Xeon).", "The learned potential PET-OMat, screening and relaxations of candidate slabs, 3 runs (at most 112 atoms): from 63 s (1 face) to 7.0 min (13 faces) on 16 vCPUs, summing to 10 min.", "r²SCAN relaxation in a fixed cell, 4 runs (cell with vacuum): from 32 s (28 atoms, 36 k-points, 5 steps) to 71 s (70 atoms, 10 k-points, 4 steps) on 16 vCPUs (AMD EPYC), summing to 3.3 min.", "r²SCAN single point, 8 runs: from 27 s (14 atoms, 810 k-points) to 1.8 min (70 atoms, 24 k-points, cell with vacuum) on 16 vCPUs (AMD EPYC), summing to 7.2 min.", "Together these used 5.5 vCPU-hours.", "These runs were for 4 cuts of its faces together."]}}